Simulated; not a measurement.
{"formula": "CaNi4Sn12", "space_group": "Im-3", "property": "plasma frequency and Fermi velocity", "method": {"name": "r²SCAN", "program": "The DFT code and BoltzTraP2 26.3.1", "known_error": "In our tests on 28 metals, its plasma frequencies missed the measured ones by 13% in the median and were mostly too high, most of all in the magnets Fe and FeSn, at 1.7 and 2.6 times the measured."}, "notes": ["BoltzTraP2 interpolated the bands from 1471 irreducible k-points. The sums over the Fermi surface are at 300 K, without spin–orbit coupling. The plasma frequency is Drude's, unscreened. All electrons are taken to have one mean free path λ, which isn't calculated. Correlations that make electrons heavier are left out.", "The remaining notes are on the crystal's structure and ground state.", "r²SCAN puts grey tin, the reference for Sn, about 0.1 eV per atom too far below white tin, the metal (against the real difference in Mehl et al., arXiv:2010.07168). So a metal's formation energy can be about 0.1 eV too high for each Sn atom, as our fit to measured intermetallics also finds, with a wide scatter. That changes its energy above the hull only where elemental Sn is a competing phase."], "values": {"plasma_frequency_eV": 3.45, "rms_fermi_velocity_1e5_m_per_s": 4.94, "resistivity_times_mean_free_path_1e-16_ohm_m2": 22.2}, "structure": {"cell": {"a": 9.181}, "sites": [["Ca", "2a", 0, 0, 0], ["Ni", "8c", 0.25, 0.25, 0.25], ["Sn", "24g", 0, 0.1671, 0.3363]], "relaxed_in": "r²SCAN", "starting_structure": "a calculated one from the Alexandria database"}, "ground_state": {"method": "r²SCAN", "program": "dft", "energy_above_hull_meV_per_atom": 51, "magnetic_order": "none"}, "notes_on_the_results": {"notes": ["On their own k-mesh, these sums have 0.42 states per eV and atom at the Fermi level."]}, "run_times": {"this_property": ["r²SCAN single point with band energies (17 atoms, 5×5×5 k-mesh, bands at 18 k-points): 25 s on 4 vCPUs (Intel Xeon).", "r²SCAN single point with band energies, 11 runs (17 atoms, 5×5×5 k-mesh): from 7 s (bands at 37 k-points) to 89 s (bands at 735 k-points) on 16 vCPUs, summing to 6.1 min.", "BoltzTraP2, band interpolation and Boltzmann transport, 6 runs (17 atoms, 9 bands): from 3 s (18 irreducible k-points) to 22 s (1,471 irreducible k-points) on 4 vCPUs (AMD EPYC), summing to 46 s.", "Together these used 1.7 vCPU-hours."]}}